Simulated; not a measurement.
{"formula": "YCoBr", "space_group": "P-3m1", "property": "relaxed structure and formation energy", "method": {"name": "r²SCAN+rVV10", "program": "dft", "known_error": "On layered crystals in our tests, it missed measured formation enthalpies by 0.08 eV per atom and volumes by 1.9% on average. Its competing phases and elements may have used any of our builds. Put on one zero, their energies agreed within 0.13 meV per atom in nine of ten, but about one magnetic run in fifty ended in another state."}, "notes": ["A learned potential took the relaxation's first steps, and DFT finished it. No distortion of lower symmetry was looked for, except any that an order of spins or orbitals brings, so the crystal may be unstable against one.", "The hull is built from a list of measured and predicted phases of these elements, in the same method. Most of those were relaxed by a learned potential and then loosely by DFT, which in a few left the potential's cell as it was.", "In our tests the cohesive energies of 22 transition metals missed by 0.4 eV per atom on average, and a compound carries its elements' errors in proportion.", "The states at the Fermi level are averaged over about 0.1 eV.", "Without a U, r²SCAN+rVV10 can turn an insulating oxide or halide with moments into a metal.", "r²SCAN+rVV10 can give a metal moments that are too large, or that the real one lacks, and can choose the wrong order."], "caution": "Some of these results are doubtful; see the notes after them.", "structure": {"cell": {"a": 3.894, "c": 10.801}, "sites": [["Y", "2c", 0, 0, 0.1782], ["Co", "2d", "1/3", "2/3", 0.0111], ["Br", "2d", "1/3", "2/3", 0.6463]], "relaxed_in": "r²SCAN+rVV10", "before_relaxation": {"source": "a calculated one from the Alexandria database", "space_group": "P-3m1", "cell": {"a": 3.914, "c": 11.527}, "sites": [["Y", "2c", 0, 0, 0.1623], ["Co", "2d", "1/3", "2/3", 0.0053], ["Br", "2d", "1/3", "2/3", 0.6708]]}}, "values": {"formation_energy_eV_per_atom": -1.102, "energy_above_hull_meV_per_atom": 0, "cohesive_energy_eV_per_atom": 4.71, "band_gap_eV": 0.0, "states_at_fermi_level_per_eV_per_atom": 0.27, "unenhanced_sommerfeld_coefficient_mJ_per_K2_per_mol_of_atoms": 0.63, "density_g_per_cm3": 5.33, "volume_Å3_per_atom": 23.64, "magnetic_order": "ferromagnetic", "kind_of_order_is_decided_in_this_method": false, "net_moment_μB_per_formula_unit": 1.09, "dimensions_of_bonding": 2, "is_polar": false, "nearest_neighbours_Å": {"Co–Co": 2.26, "Y–Co": 2.88, "Y–Br": 2.94}, "neighbours": {"Y": "6 Co (3 at 2.88 and 3 at 3.04 Å) and 3 Br at 2.94 Å", "Co": "3 Co at 2.26 Å and 6 Y (3 at 2.88 and 3 at 3.04 Å)", "Br": "3 Y at 2.94 Å [BrY₃ trigonal pyramid]"}, "shortest_distances_of_other_pairs_Å": {"Y–Y": 3.85}, "lowest_mixture_of_other_formulas": [{"formula": "Y6CoBr10", "space_group": "P-1", "share_of_atoms": 0.515, "formation_energy_eV_per_atom": -1.776, "structure_is_from": "the Materials Project"}, {"formula": "Y3Co8", "space_group": "Im-3m", "share_of_atoms": 0.333, "formation_energy_eV_per_atom": -0.135, "structure_is_by_analogy": true}, {"formula": "Y2Co2Br", "space_group": "P6_3/mmc", "share_of_atoms": 0.151, "formation_energy_eV_per_atom": -0.708, "structure_is_by_analogy": true}], "energy_above_that_mixture_meV_per_atom": -34}, "notes_on_the_results": {"notes": ["Through its 3 Br, Y shares corners with 6 Y (Y–Br–Y 83°). That count leaves out Co.", "The strongest bonds, judged by their lengths, form layers, and the shortest contact between those is Br–Br at 3.88 Å.", "The formation energy is relative to hcp Y (ferromagnetic in r²SCAN+rVV10, unlike the real metal; the moments lower that metal by about 40 meV per Y atom), ferromagnetic fcc Co (lower in r²SCAN+rVV10 than its usual form) and solid Br₂.", "Another structure of this formula, one from Alexandria in space group R-3m, is level with the crystal, and has nearly the same volume.", "The magnetic order is undecided, since the lowest states are too close to rank with confidence.", "Its electrons could fill whole bands, but these overlap the next by at least 0.75 eV."]}, "run_times": {"relaxation_and_ground_state": ["The learned potential PET-OMat, first guess at the structure, which DFT may not use (6 atoms): 16 s on 4 vCPUs (Intel Xeon).", "r²SCAN+rVV10 single point, 7 runs (6 atoms): from 8 s (243 k-points, light settings) to 45 s (225 k-points, spin-polarised, light settings) on 4 vCPUs (Intel Xeon), summing to 2.0 min.", "r²SCAN+rVV10 single point, 9 runs (spin-polarised, light settings): from 9 s (12 atoms, 144 k-points) to 37 s (24 atoms, 72 k-points) on 16 vCPUs (Intel Xeon), summing to 2.5 min.", "r²SCAN+rVV10 relaxation, 9 runs (spin-polarised): from 4 s (6 atoms, 400 k-points, 2 steps) to 70 s (12 atoms, 576 k-points, 2 steps) on 16 vCPUs, summing to 4.6 min.", "r²SCAN+rVV10 single point (6 atoms, 243 k-points, spin-polarised, light settings): 2.1 min on 4 vCPUs (Intel Xeon).", "r²SCAN+rVV10 single point (12 atoms, 144 k-points, spin-polarised, light settings): 32 s on 16 vCPUs (Intel Xeon).", "r²SCAN+rVV10 single point with band energies (6 atoms, 1,152 k-points, bands at 206 k-points, spin-polarised): 22 s on 16 vCPUs (Intel Xeon).", "Together these used 2.4 vCPU-hours."]}}